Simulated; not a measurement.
{"formula": "Mg2CoRuP2", "space_group": "Ibam", "property": "relaxed structure and formation energy", "method": {"name": "r²SCAN", "program": "dft", "known_error": "On magnetic metals in our tests, it missed measured formation enthalpies by 0.08 eV per atom and volumes by 2% on average. Its competing phases and elements may have used any of our builds. Put on one zero, their energies agreed within 0.13 meV per atom in nine of ten, but about one magnetic run in fifty ended in another state."}, "notes": ["A learned potential took the relaxation's first steps, and DFT finished it. No distortion of lower symmetry was looked for, except any that an order of spins or orbitals brings, so the crystal may be unstable against one.", "The hull is built from a list of measured and predicted phases of these elements, in the same method. Most of those were relaxed by a learned potential and then loosely by DFT, which in a few left the potential's cell as it was.", "In our tests the cohesive energies of 22 transition metals missed by 0.4 eV per atom on average, and a compound carries its elements' errors in proportion.", "The states at the Fermi level are averaged over about 0.1 eV.", "Our list of phases has no other structure of this formula, so none was compared.", "r²SCAN puts the magnetic metals Cr, Fe and Co too low in energy beside many of their compounds, so one that has been made can seem unstable, most of all where that element is among its competing phases. In our tests, the formation energies of CoSb, Co₂P, Zr₂Co, HfCo₂, FeGe, FeSi and Cr₃Si lay about 0.1 to 0.2 eV per atom above measured ones, but those of Pt's alloys with Cr or Fe (CrPt₃, FePt, FePt₃ and Fe₃Pt) lay about as far below.", "r²SCAN can give a metal moments that are too large, or that the real one lacks, and can choose the wrong order."], "caution": "Some of these results are doubtful; see the notes after them.", "structure": {"cell": {"a": 5.448, "b": 11.648, "c": 5.57}, "sites": [["Mg", "8j", 0.2427, 0.1661, 0], ["Co", "4a", 0, 0, 0.25], ["Ru", "4b", 0.5, 0, 0.25], ["P", "8j", 0.2373, 0.891, 0]], "relaxed_in": "r²SCAN", "before_relaxation": {"source": "a calculated one from the Alexandria database", "space_group": "Ibam", "cell": {"a": 5.469, "b": 11.778, "c": 5.596}, "sites": [["Mg", "8j", 0.2447, 0.1675, 0], ["Co", "4a", 0, 0, 0.25], ["Ru", "4b", 0.5, 0, 0.25], ["P", "8j", 0.2374, 0.8911, 0]]}}, "values": {"formation_energy_eV_per_atom": -0.576, "energy_above_hull_meV_per_atom": 81, "cohesive_energy_eV_per_atom": 4.11, "band_gap_eV": 0.0, "states_at_fermi_level_per_eV_per_atom": 0.48, "unenhanced_sommerfeld_coefficient_mJ_per_K2_per_mol_of_atoms": 1.13, "density_g_per_cm3": 5.08, "volume_Å3_per_atom": 14.73, "magnetic_order": "antiferromagnetic", "kind_of_order_is_decided_in_this_method": false, "net_moment_μB_per_formula_unit": 0.0, "dimensions_of_bonding": 3, "is_polar": false, "nearest_neighbours_Å": {"Co–P": 2.28, "Ru–P": 2.37, "Mg–P": 2.62}, "neighbours": {"Mg": "5 P at 2.62 to 2.91 Å, 2 Co at 2.73 Å and 2 Ru at 2.77 Å [1 more P at 3.20 Å]", "Co": "4 P at 2.28 Å, 2 Ru at 2.72 Å, 4 Mg at 2.73 Å and 2 Co at 2.78 Å [CoP₄ tetrahedron, angles 105 to 113°]", "Ru": "4 P at 2.37 Å, 2 Co at 2.72 Å, 4 Mg at 2.77 Å and 2 Ru at 2.78 Å [RuP₄ tetrahedron, angles 106 to 115°]", "P": "2 Co at 2.28 Å, 2 Ru at 2.37 Å and 5 Mg at 2.62 to 2.91 Å"}, "shortest_distances_of_other_pairs_Å": {"Mg–Mg": 3.35}, "lowest_mixture_of_other_formulas": [{"formula": "MgRuP", "space_group": "Pnma", "share_of_atoms": 0.5, "formation_energy_eV_per_atom": -0.694, "structure_is_from": "OQMD"}, {"formula": "Mg3P2", "space_group": "Ia-3", "share_of_atoms": 0.245, "formation_energy_eV_per_atom": -0.824, "structure_is_from": "the Materials Project"}, {"formula": "Mg2Co12P7", "space_group": "P-6", "share_of_atoms": 0.206, "formation_energy_eV_per_atom": -0.528, "structure_is_from": "the Materials Project"}, {"formula": "Co", "share_of_atoms": 0.049}], "energy_above_that_mixture_meV_per_atom": 81}, "notes_on_the_results": {"notes": ["Through its 5 P, Mg shares edges with 8 Mg, 2 Co and 2 Ru, and corners with 4 Mg (Mg–P–Mg 153°), 6 Co and 6 Ru. Through its 4 P, Co shares edges with 4 Mg, 2 Co and 2 Ru, and corners with 12 Mg and 4 Ru. Through its 4 P, Ru shares edges with 4 Mg, 2 Co and 2 Ru, and corners with 12 Mg and 4 Co.", "The formation energy is relative to hcp Mg, ferromagnetic fcc Co (lower in r²SCAN than its usual form), hcp Ru and black P (measured enthalpies usually start from red P or else from white P, which lies higher).", "The magnetic order is undecided, since the lowest states are too close to rank with confidence."]}, "run_times": {"relaxation_and_ground_state": ["The learned potential PET-OMat, first guess at the structure, which DFT may not use (12 atoms): 12 s on 4 vCPUs (AMD EPYC).", "r²SCAN single point, 2 runs (12 atoms): 10 s (48 k-points, spin-polarised) and 11 s (245 k-points, light settings) on 4 vCPUs (AMD EPYC).", "r²SCAN single point, 10 runs (spin-polarised): from 8 s (12 atoms, 245 k-points, light settings) to 37 s (48 atoms, 64 k-points, light settings) on 16 vCPUs (AMD EPYC), summing to 3.9 min.", "r²SCAN relaxation (12 atoms, 240 k-points, spin-polarised, 6 steps): 18 s on 16 vCPUs (AMD EPYC).", "r²SCAN single point, 3 runs (spin-polarised, light settings): from 39 s (24 atoms, 128 k-points) to 47 s (12 atoms, 245 k-points) on 16 vCPUs (AMD EPYC), summing to 2.2 min.", "r²SCAN single point with band energies (24 atoms, 294 k-points, bands at 133 k-points, spin-polarised): 50 s on 16 vCPUs (AMD EPYC).", "Together these used 2.0 vCPU-hours."]}}